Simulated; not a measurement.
{"formula": "Ba3TaAs3O", "space_group": "Pnma", "property": "band gap under pressure", "method": {"name": "r²SCAN+rVV10, from cells of slightly less and more volume with the shape and atoms relaxed, at 0 K", "program": "dft", "known_error": "In our tests of r²SCAN on nine mostly stiff crystals without moments, the gap's dE/d ln V was on average 1.0 eV from the measured one and its dE/dP 7 meV per GPa, though a soft crystal's error per GPa can be many times that."}, "notes": ["The slopes leave out spin–orbit coupling, which can change them.", "The remaining notes are on the crystal's structure and ground state.", "The gap in r²SCAN+rVV10 is typically 20 to 30% too narrow, by our tests."], "caution": "Some of these results are doubtful; see the notes after them.", "values": {"gap_slope_with_pressure_meV_per_GPa": null, "gap_slope_with_log_volume_eV": null, "least_direct_gap_slope_with_log_volume_eV": null, "hydrostatic_bulk_modulus_GPa": 41.6}, "structure": {"cell": {"a": 6.747, "b": 11.113, "c": 13.498}, "sites": [["Ba", "4c", 0.2228, 0.25, 0.1267], ["Ba", "8d", 0.2433, 0.546, 0.3681], ["Ta", "4c", 0.162, 0.25, 0.545], ["As", "4c", 0.2238, 0.25, 0.3656], ["As", "8d", 0.2355, 0.5558, 0.1169], ["O", "4c", 0.3864, 0.25, 0.9464]], "relaxed_in": "r²SCAN+rVV10", "starting_structure": "a measured one from the Crystallography Open Database"}, "ground_state": {"method": "r²SCAN+rVV10", "program": "dft", "energy_above_hull_meV_per_atom": 0, "band_gap_eV": 1.33, "band_gap_with_spin_orbit_eV": 1.31, "magnetic_order": "none"}, "notes_on_the_results": {"notes": ["With 2% less and more volume (steps of 0.02 in ln V), and the shape and atoms relaxed, the pressure changes by +0.85 and −0.81 GPa, which is a bulk modulus of 41.6 GPa. Each 1% of volume changes a by 0.33%, b by 0.23% and c by 0.44%.", "The r²SCAN+rVV10 gap changes by +13 meV when squeezed and by −2 meV when stretched. Those make no single slope. The squeezed side alone gives a dE/d ln V of −0.65 eV and the stretched side −0.09, and neither counts as a result.", "The least direct gap changes by +19 meV when squeezed and by −4 meV when stretched. Those make no single slope. The squeezed side alone gives a dE/d ln V of −0.96 eV and the stretched side −0.21, and neither counts as a result."]}, "run_times": {"this_property": ["r²SCAN+rVV10 relaxation in a fixed cell, 8 runs (32 atoms, 54 k-points): from 28 s (3 steps) to 81 s (5 steps) on 16 vCPUs (AMD EPYC), summing to 7.5 min.", "r²SCAN+rVV10 single point with band energies, 3 runs (32 atoms, bands at 21 k-points): from 21 s (8 k-points) to 25 s (12 k-points) on 16 vCPUs (AMD EPYC), summing to 70 s.", "Together these used 2.3 vCPU-hours."]}}